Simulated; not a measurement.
{"formula": "Ge5Si11", "space_group": "P1", "property": "point defect", "of": {"defect": "P on Ge's site", "site": ["Ge", "1a", 0.0026, 0.8747, 0.3741]}, "method": {"name": "r²SCAN supercell at one k-point, searched from several starting structures in PBEsol, corrected for its size, and set against HSE06's band edges", "program": "VASP 6.6.1, with our DFT code for the band edges and the permittivity, and pydefect 0.10.1 for the correction", "known_error": "Twenty donors' levels were 0.15 eV from measured ones on average, but the seven deeper than 0.1 eV were 0.4 off and the worst 1.4; formation energies were 0.5 eV off for Schottky and Frenkel pairs, nearly all in halides, and a like calculation of neutral oxygen vacancies was 0.8 eV off."}, "notes": ["Only the nearest neighbours are listed, so longer bonds may be left out."], "caution": "Some of these results are doubtful; see the notes after them.", "structure": {"cell": {"a": 6.746, "b": 10.303, "c": 10.304, "alpha": 81.78, "beta": 83.73, "gamma": 70.9}, "sites": [["Ge", "1a", 0, 0, 0], ["Ge", "1a", 0.0012, 0.2508, 0.2502], ["Ge", "1a", 0.0026, 0.8747, 0.3741], ["Ge", "1a", 0.3693, 0.6746, 0.7389], ["Ge", "1a", 0.3714, 0.4253, 0.4812], ["Ge", "1a", 0.3719, 0.0438, 0.6136], ["Ge", "1a", 0.4946, 0.4347, 0.6924], ["Ge", "1a", 0.5025, 0.1852, 0.4356], ["Ge", "1a", 0.8723, 0.7317, 0.5513], ["Ge", "1a", 0.8784, 0.3564, 0.674], ["Si", "1a", 0.0007, 0.6251, 0.1264], ["Si", "1a", 0.0001, 0.375, 0.8794], ["Si", "1a", 0.3711, 0.2931, 0.8656], ["Si", "1a", 0.3738, 0.547, 0.1103], ["Si", "1a", 0.3793, 0.17, 0.2312], ["Si", "1a", 0.3799, 0.7965, 0.3584], ["Si", "1a", 0.379, 0.9192, 0.9876], ["Si", "1a", 0.4967, 0.8105, 0.562], ["Si", "1a", 0.4994, 0.3132, 0.0637], ["Si", "1a", 0.4984, 0.0608, 0.8182], ["Si", "1a", 0.5018, 0.9369, 0.188], ["Si", "1a", 0.502, 0.5654, 0.3093], ["Si", "1a", 0.5016, 0.6868, 0.9424], ["Si", "1a", 0.8707, 0.2367, 0.0467], ["Si", "1a", 0.8692, 0.9836, 0.7971], ["Si", "1a", 0.8729, 0.8577, 0.1716], ["Si", "1a", 0.8732, 0.4874, 0.2966], ["Si", "1a", 0.874, 0.608, 0.9261], ["Si", "1a", 0.878, 0.1089, 0.4239], ["Si", "1a", 0.9922, 0.7503, 0.7564], ["Si", "1a", 0.9958, 0.4991, 0.4983], ["Si", "1a", 0.9956, 0.1209, 0.6269]], "relaxed_in": "r²SCAN", "starting_structure": "a calculated one from the Open Quantum Materials Database"}, "values": {"host_band_gap_eV": 1.08, "stable_charges": [1, 0], "further_charges_may_be_stable": true, "transition_levels": [{"charges": "+1/0", "above_valence_band_eV": 1.05, "below_conduction_band_eV": 0.02, "kind": "shallow donor"}], "formation_energy_with_fermi_level_at_valence_band_top_eV": {"+1": -0.1, "0": 0.96}, "formation_energy_with_fermi_level_in_mid_gap_eV": 0.44, "growth_for_these_energies": {"favours_the_defect": "most", "chemical_potentials_from_elements_at_0_K_eV": {"P": -0.36, "Ge": 0.0}, "in_equilibrium_with": ["the phases into which the crystal would decompose, in its place", "elemental Si", "solid SiP from the Materials Project"]}}, "ground_state": {"method": "r²SCAN", "program": "our DFT code", "energy_above_hull_meV_per_atom": 7, "magnetic_order": "none"}, "notes_on_the_results": {"notes": ["Charges from +1 to −1 were calculated, in a supercell of 64 atoms whose images lie 10.3 Å apart. There, at one mean-value k-point, away from Γ, VASP relaxed ten defect structures with PBEsol, and then, with r²SCAN, the best at each charge that the defect held. A relaxation stops, often at its first step in the second functional, once it is predicted to gain under 4 meV more in the first or 8 meV in the second, and that gain is counted. One that runs out of steps may have up to 50 meV left. The size correction (after Kumagai and Oba) uses a static permittivity of 12.6 to 12.7 by axis. Of three sites it is on the one that is lowest at a charge of +1, by 0.01 and 0.07 eV in PBEsol. Its other charges were started only there, and on another site its levels may differ. Of the ten sites that Ge has, only three were calculated.", "Aligned by the mean electrostatic potential, HSE06's valence-band top lies 0.22 eV below r²SCAN's, and its conduction-band bottom 0.11 eV above r²SCAN's, whose gap is 0.75 eV with the supercell's settings. Unless it is said below, a deep level stays put while those edges move, so its depth changes by that edge's shift.", "The level (+1/0) is shallow: no deeper state of its electron was found by a search that began in PBEsol, and a hydrogen-like model with a calculated band mass of 0.28 free-electron masses binds it by roughly 0.024 eV.", "At a charge of +1, it has 3 Si at 2.34 Å and 1 Ge at 2.43 Å, where Ge had 3 Si at 2.40 Å and 1 Ge at 2.45 Å.", "These energies put the crystal 7 meV per atom above its competing phases of other formulas, which is within the functional's error, so it is taken as level with them, which narrows the chemical potentials' range or fixes them.", "At a charge of −1 the extra electrons spread widely from each of the search's usual starting structures that settled in PBEsol, whose conduction band lies too low. So four distorted starting structures were relaxed again at a k-point where that band lies 0.53 eV higher. None gave a settled structure with those electrons localised in the gap. A DX centre isn't ruled out.", "With the Fermi level less than 0.10 eV above the valence-band top its energy is below zero, so it would form until it had pushed the Fermi level back.", "The remaining notes are on the crystal's structure and ground state.", "At its size, the gap in r²SCAN is typically 20 to 40% too narrow, by our tests, and can be under half the real one."]}, "run_times": {"this_property": ["Our DFT code, r²SCAN single point (32 atoms, 18 k-points): 14 s on 16 vCPUs (AMD EPYC).", "Our DFT code, HSE06 single point with band energies (32 atoms, 16 k-points, bands at 7 k-points): 7.6 min on 32 vCPUs (AMD EPYC).", "Our DFT code, r²SCAN single point with band energies (32 atoms, 32 k-points, bands at 4 k-points): 20 s on 16 vCPUs (AMD EPYC).", "Our DFT code, r²SCAN DFPT Γ-point phonons, permittivity and Born charges with their ground state (32 atoms, 40 k-points, 105-point k-mesh for the density and further k-points of its own for the field's response): 24 min on 16 vCPUs (AMD EPYC).", "pydefect, finite-size charge corrections, 9 runs: 2 to 3 s each on 4 vCPUs (AMD EPYC), summing to 26 s.", "Its runs, timed or not, include those on the perfect crystal, and any on an element, but not those behind its hull of competing phases."]}}